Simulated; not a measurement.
{"material": "amorphous Hf₉₂Si₈ oxynitride with 48% N", "family": "amorphous high-κ oxides", "design": {"base": "Hf", "second": "Si", "second_percent": 8, "third": null, "third_percent": 0, "fourth": null, "fourth_percent": 0, "nitrogen": 48}, "nominal_atomic_percent": {"Hf": 35.21, "N": 29.63, "O": 32.1, "Si": 3.06}, "method": "One cell of this glass, which learned potentials quenched from the melt and DFT then relaxed. One cell's values scatter about the glass's. Springs kept the hot anions from pairing. So fast a quench leaves more disorder than a real glass has, and the composition may really crystallise or unmix. VASP then calculated the cells in r²SCAN+rVV10 at one k-point, without spin. A cell counts as relaxed if no force is over 0.15 eV/Å. A learned potential proposes how the ions follow a strain or a field, and directions in which it slides are pinned. That can leave one cell's modulus a fifth too high. The moduli are Voigt's averages, an upper bound. Neighbours are counted within 1.32 times the cation's usual distance to its three nearest anions, and their means are over the cations. The mean bond length averages each kind of bond's median. The formation energy is from the elements' crystals and molecules, whose runs had their own cutoff and k-meshes, with no correction. The electrons' responses are plain r²SCAN's. The spectrum is of independent electrons on a finer mesh, with the empty bands raised by HSE06's shift. Tauc's line is fitted where α is 30,000 to 200,000 per cm, and no gap is given where it ends well below the cells' lowest transitions. The index is at 633 nm, from ε∞ in a finite field, with that spectrum's dispersion.", "check_against_measurements": {"summary": "Against measurements on dense films and bulk glasses of oxides and oxynitrides, this method's mean error, and its root-mean-square error in a change, were: density 1% low and 5% (45 cases); Young's modulus 18% low and 21% (29 cases); index 1% high and 3% (34 cases); dielectric constant κ 3% low and 37% (76 cases); Tauc gap 13% low and 23% (31 cases, and 1 with no value). Over amorphous materials of all sorts, they were 1% high and 2% for 50 bond lengths, and 1% high and 13% for 53 coordination numbers. No formation energy or thermal conductivity was compared.", "properties": {"density": {"bar": "met", "least_change_taken_as_resolved": "12%"}, "Young's modulus": {"bar": "missed, with an error in a change of 21% (23% among films), against a bar of 11% and 64% for predicting no change", "least_change_taken_as_resolved": "26%"}, "refractive index": {"bar": "missed, with an error in a change of 4.1% among films, against a bar of 3.5% and 19% for predicting no change", "least_change_taken_as_resolved": "7%"}, "dielectric constant κ": {"bar": "missed, with an error in a change of 37% (45% among films), against a bar of 15% and 90% for predicting no change", "least_change_taken_as_resolved": "57%"}, "Tauc gap": {"bar": "missed, with an error in a change of 23%, against a bar of 9% and 39% for predicting no change", "least_change_taken_as_resolved": "26%"}, "mean bond length": {"bar": "missed, with an error in a change of 2.7% among films, against a bar of 2% and 22% for predicting no change", "least_change_taken_as_resolved": "4%"}, "mean coordination number": {"bar": "missed, with an error in a change of 13% (15% among films), against a bar of 10% and 69% for predicting no change", "least_change_taken_as_resolved": "17%"}}}, "atoms_in_the_cell": {"Hf": 35, "N": 30, "O": 31, "Si": 3}, "density_g_per_cm3": 9.619, "youngs_modulus_gpa": 158.624, "mean_coordination": 5.842, "mean_bond_length_angstrom": 2.12, "formation_energy_ev_per_atom": -2.617, "static_dielectric_constant": 24.27, "refractive_index": 2.44, "tauc_gap_ev": 3.185, "bulk_modulus_gpa": 146.959, "shear_modulus_gpa": 60.08, "electronic_dielectric_constant": 5.6, "hse06_gap_between_levels_at_gamma_ev": 3.227, "failures": [], "structure_from_the_learned_potential": {"cubic_cell_side_angstrom": 10.784, "positions_angstrom": {"Hf": [[10.222, 3.558, 2.365], [2.413, 4.987, 1.857], [2.234, 3.048, 4.876], [1.519, 0.992, 2.483], [6.993, 4.439, 6.41], [4.492, 10.651, 10.782], [3.294, 4.747, 7.518], [6.856, 9.736, 5.405], [0.823, 0.28, 7.213], [0.453, 7.02, 8.059], [8.817, 9.308, 7.719], [9.139, 6.812, 4.938], [0.742, 9.36, 10.629], [4.788, 10.277, 7.595], [5.485, 2.027, 5.066], [10.091, 6.662, 1.81], [8.28, 1.535, 7.127], [3.255, 7.552, 9.982], [2.27, 2.104, 10.145], [7.44, 4.898, 3.21], [5.994, 2.314, 9.025], [7.923, 8.848, 10.561], [10.467, 4.048, 7.26], [5.101, 5.221, 0.163], [5.767, 7.162, 7.947], [4.532, 2.453, 1.91], [2.895, 8.404, 2.096], [9.767, 1.155, 10.193], [4.654, 5.394, 4.597], [6.364, 7.776, 2.167], [8.627, 0.74, 3.134], [7.983, 5.757, 9.899], [3.378, 9.483, 4.908], [7.521, 2.834, 0.7], [1.466, 6.21, 5.252]], "N": [[7.059, 10.498, 7.409], [10.336, 6.073, 6.363], [7.434, 5.826, 5.046], [9.548, 9.868, 9.745], [1.492, 4.282, 6.36], [6.588, 6.746, 0.375], [10.296, 5.173, 9.016], [2.917, 9.319, 0.328], [1.3, 7.587, 9.771], [8.973, 4.416, 0.575], [0.645, 8.303, 1.789], [2.72, 5.074, 3.952], [3.531, 3.824, 0.704], [4.326, 5.981, 9.08], [4.562, 9.304, 3.008], [6.5, 4.103, 9.922], [7.217, 9.608, 3.344], [4.376, 0.848, 9.014], [6.177, 9.677, 0.882], [0.389, 2.807, 10.661], [5.987, 3.849, 4.388], [0.583, 5.232, 1.031], [7.572, 7.987, 8.814], [3.502, 6.678, 1.128], [8.639, 1.112, 1.096], [9.823, 5.223, 3.444], [1.835, 9.96, 3.586], [6.246, 2.51, 6.987], [7.998, 1.872, 9.263], [3.151, 1.152, 1.066]], "O": [[1.3, 0.406, 9.252], [5.409, 8.46, 6.35], [9.841, 9.931, 3.455], [8.763, 3.455, 6.352], [9.196, 7.284, 0.141], [3.669, 1.961, 3.769], [3.919, 3.406, 5.948], [9.664, 0.102, 6.615], [2.221, 6.626, 7.157], [8.188, 7.031, 2.707], [0.235, 7.701, 4.256], [8.237, 3.008, 2.833], [0.505, 0.268, 0.998], [4.952, 0.017, 5.501], [2.971, 3.298, 8.755], [6.087, 3.99, 1.742], [1.514, 3.115, 2.785], [5.942, 1.12, 2.899], [5.001, 5.669, 6.564], [5.571, 6.235, 3.085], [8.358, 8.463, 5.878], [10.444, 1.681, 3.288], [0.111, 8.891, 7.451], [2.812, 9.999, 6.823], [3.015, 7.566, 4.677], [10.459, 2.059, 7.905], [4.695, 8.772, 8.971], [1.488, 1.404, 5.729], [5.715, 1.699, 0.359], [7.507, 1.026, 5.023], [7.242, 5.667, 7.961]], "Si": [[0.377, 9.071, 3.32], [5.908, 10.298, 2.535], [10.555, 4.398, 10.531]]}}, "structure_relaxed_by_dft": {"cubic_cell_side_angstrom": 10.776, "positions_angstrom": {"Hf": [[10.212, 3.513, 2.333], [2.393, 4.977, 1.849], [2.215, 3.032, 4.87], [1.543, 0.973, 2.542], [6.964, 4.461, 6.411], [4.511, 10.643, 10.767], [3.304, 4.736, 7.503], [6.829, 9.758, 5.385], [0.818, 0.253, 7.21], [0.454, 7.03, 8.058], [8.794, 9.301, 7.698], [9.078, 6.805, 4.926], [0.751, 9.376, 10.62], [4.77, 10.296, 7.597], [5.453, 2.035, 5.083], [10.116, 6.694, 1.869], [8.276, 1.559, 7.126], [3.267, 7.556, 9.96], [2.306, 2.133, 10.188], [7.431, 4.852, 3.168], [5.963, 2.344, 9.019], [7.931, 8.848, 10.559], [10.448, 4.057, 7.253], [5.106, 5.225, 0.181], [5.744, 7.168, 7.922], [4.547, 2.445, 1.937], [2.914, 8.404, 2.087], [9.803, 1.177, 10.145], [4.652, 5.415, 4.569], [6.388, 7.754, 2.185], [8.625, 0.749, 3.141], [7.986, 5.751, 9.887], [3.43, 9.409, 4.947], [7.522, 2.78, 0.677], [1.443, 6.189, 5.235]], "N": [[7.042, 10.491, 7.395], [10.321, 6.077, 6.348], [7.358, 5.826, 4.999], [9.545, 9.872, 9.727], [1.488, 4.277, 6.352], [6.603, 6.74, 0.388], [10.291, 5.201, 9.007], [2.93, 9.318, 0.328], [1.308, 7.607, 9.761], [8.96, 4.368, 0.53], [0.682, 8.331, 1.77], [2.717, 5.048, 3.947], [3.528, 3.81, 0.712], [4.347, 5.998, 9.059], [4.623, 9.231, 3.072], [6.498, 4.13, 9.896], [7.275, 9.635, 3.334], [4.347, 0.869, 9.011], [6.171, 9.647, 0.895], [0.412, 2.838, 10.668], [5.951, 3.835, 4.334], [0.56, 5.258, 1.038], [7.576, 7.995, 8.812], [3.48, 6.671, 1.109], [8.677, 1.102, 1.094], [9.778, 5.166, 3.438], [1.879, 9.899, 3.618], [6.227, 2.535, 6.986], [7.973, 1.87, 9.271], [3.176, 1.134, 1.092]], "O": [[1.268, 0.445, 9.252], [5.343, 8.462, 6.304], [9.88, 9.944, 3.479], [8.733, 3.477, 6.356], [9.194, 7.303, 0.206], [3.626, 1.912, 3.765], [3.898, 3.377, 5.947], [9.637, 0.117, 6.614], [2.207, 6.602, 7.159], [8.199, 7.03, 2.744], [0.196, 7.617, 4.147], [8.222, 2.96, 2.821], [0.548, 0.298, 1.013], [4.94, 0.035, 5.509], [3.013, 3.317, 8.777], [6.087, 3.966, 1.709], [1.512, 3.111, 2.757], [5.93, 1.106, 2.898], [4.996, 5.648, 6.558], [5.538, 6.192, 3.006], [8.307, 8.446, 5.878], [10.453, 1.678, 3.312], [0.119, 8.904, 7.418], [2.794, 10.013, 6.826], [3.014, 7.494, 4.716], [10.392, 2.069, 7.931], [4.724, 8.786, 8.969], [1.437, 1.399, 5.715], [5.712, 1.689, 0.358], [7.489, 1.049, 5.035], [7.244, 5.709, 7.936]], "Si": [[0.404, 9.063, 3.316], [5.924, 10.272, 2.544], [10.548, 4.42, 10.52]]}}, "run_times": ["melt and quench on the learned potential PET-MAD-S 1.6 (with VASP's single points, to correct its pressure), 6 runs (99 to 102 atoms): 6,364 to 9,422 s each on 4 vCPUs (AMD EPYC).", "r²SCAN+rVV10 relaxation in VASP, 6 runs (99 to 102 atoms): 285 to 1,475 s each on 16 vCPUs (AMD EPYC, Intel Xeon).", "r²SCAN response to a field in VASP, 4 runs (99 to 102 atoms): 1,009 to 1,511 s each on 16 vCPUs (AMD EPYC, Intel Xeon).", "r²SCAN+rVV10 force constants in VASP, 4 runs (99 to 102 atoms): 300 to 882 s each on 16 vCPUs (AMD EPYC).", "r²SCAN+rVV10 elastic constants in VASP, 6 runs (99 to 102 atoms): 784 to 1,303 s each on 16 vCPUs (AMD EPYC, Intel Xeon).", "HSE06 levels in VASP, 4 runs (99 to 102 atoms): 201 to 398 s each on 16 vCPUs (AMD EPYC, Intel Xeon).", "r²SCAN optical spectrum in VASP, 4 runs (99 to 102 atoms): 386 to 637 s each on 16 vCPUs (AMD EPYC, Intel Xeon)."]}